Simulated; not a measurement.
{"formula": "La7RuPt4", "space_group": "Cm", "property": "Mössbauer parameters", "of": {"nucleus": "99Ru"}, "method": {"name": "r²SCAN", "program": "dft", "known_error": "In our tests its isomer shifts missed 11 measured ones by 0.06 mm/s on average, of a range of 1.9."}, "notes": ["The parameters are for atoms at rest. Velocities are for the γ ray of 89.4 keV. The coupling is eQVzz, for the excited level's tabulated quadrupole moment Q of +231 mb (Stone, IAEA, INDC(NDS)-0833, 2021).", "The isomer shift is against Ru metal, from the density at the nucleus by a straight line that is fitted to the measured shifts of 11 sites. Four of those are complex ions, which we calculated in salts of our own choice. We haven't compared this nucleus's calculated couplings with measured ones.", "Spin–orbit coupling is left out, which can move the gradients at and beside Pt. In our tests it moved some heavy elements' by next to nothing, and Bi's in Bi₂Se₃ by over half."], "values": {"sites": {"Ru": {"isomer_shift_mm_per_s": 0.34, "quadrupole_coupling_mm_per_s": 0.25, "Vzz_1e21_V_per_m2": 3.22, "asymmetry": 0.45, "Vzz_axis": "towards a neighbouring La"}}}, "structure": {"cell": {"a": 13.884, "b": 4.142, "c": 12.629, "beta": 105.9}, "sites": [["La", "2a", 0, 0, 0], ["La", "2a", 0.0692, 0, 0.307], ["La", "2a", 0.2296, 0, 0.8682], ["La", "2a", 0.3803, 0, 0.4098], ["La", "2a", 0.4741, 0, 0.7251], ["La", "2a", 0.686, 0, 0.578], ["La", "2a", 0.7633, 0, 0.1367], ["Ru", "2a", 0.6237, 0, 0.9393], ["Pt", "2a", 0.0306, 0, 0.5416], ["Pt", "2a", 0.4235, 0, 0.1745], ["Pt", "2a", 0.725, 0, 0.3594], ["Pt", "2a", 0.8468, 0, 0.7857]], "relaxed_in": "r²SCAN", "starting_structure": "a calculated one from the Alexandria database"}, "ground_state": {"method": "r²SCAN", "program": "dft", "energy_above_hull_meV_per_atom": 26, "magnetic_order": "none"}, "notes_on_the_results": {"notes": ["By Löwdin's projections, Ru's d orbitals hold 7.60 electrons, and dxy + dx²−y² − (dxz + dyz)/2 − dz² is +0.08, with z along the axis of Vzz. These counts move charge from anions to cations, so they compare only between sites with like neighbours, and to about 0.03 electron. A positive imbalance makes Vzz more positive, but uneven p orbitals, which aren't counted, often outweigh it."]}, "run_times": {"this_property": ["r²SCAN single point with electric field gradients, 2 runs (12 atoms): 30 s (288 k-points) and 74 s (576 k-points) on 16 vCPUs (AMD EPYC).", "r²SCAN single point (12 atoms, 288 k-points): 42 s on 16 vCPUs (AMD EPYC).", "Together these used 39 vCPU-minutes."]}}